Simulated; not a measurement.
{"formula": "Ca2SiO3Cl2", "space_group": "I4/m", "property": "dielectric response", "method": {"name": "r²SCAN perturbation theory, at 0 K", "program": "dft", "known_error": "In our tests against measurements, in r²SCAN, electronic permittivities of main-group and closed-shell compounds were typically 4% too high (65 crystals), and static ones under 20 were 4% off (85, mostly measured at room temperature)."}, "notes": ["The indices and the reflectance, at normal incidence, hold well below the gap and above the vibrations, and the polarisability is by Clausius and Mossotti's relation. A single permittivity is a mean over directions, and the single index and the reflectance follow from the mean electronic permittivity. The principal indices are listed lowest first, and the birefringence is their spread.", "Tensors have x along a and y in the plane of a and b, and a Born tensor is that of the atom at its site's listed position, with a row for each direction of the field. An element's sites are numbered in the structure's order.", "The listed frequencies are harmonic, at Γ and transverse, with each degenerate set given once. Stability away from Γ wasn't calculated.", "The remaining notes are on the crystal's structure and ground state.", "A measured crystal that otherwise matches it is reported with a distortion to a lower symmetry, which the calculated one lacks.", "The gap in r²SCAN is typically 20 to 30% too narrow, by our tests."], "values": {"static_permittivity": 9.72, "electronic_permittivity": 2.95, "ionic_permittivity": 6.78, "refractive_index": 1.72, "principal_refractive_indices": [1.707, 1.722, 1.722], "birefringence": 0.015, "reflectance_below_the_gap": 0.07, "electronic_polarisability_Å3_per_formula_unit": 12.6, "static_permittivity_tensor": [[9.27, 0, 0], [0, 9.27, 0], [0, 0, 10.6]], "electronic_permittivity_tensor": [[2.96, 0, 0], [0, 2.96, 0], [0, 0, 2.91]], "born_charges_e": [{"site": "Ca", "mean": 2.47, "tensor": [[2.53, 0.1, 0.02], [0.1, 2.57, -0.1], [0.02, -0.14, 2.32]]}, {"site": "Si", "mean": 3.25, "tensor": [[3.03, 0.04, 0], [0.08, 3.35, 0], [0, 0, 3.38]]}, {"site": "O1", "mean": -1.96, "tensor": [[-1.35, -0.4, 0], [-0.44, -2.89, 0], [0, 0, -1.63]]}, {"site": "O2", "mean": -1.92, "tensor": [[-1.78, 0.17, 0.14], [0.17, -1.89, -0.37], [0.13, -0.29, -2.1]]}, {"site": "Cl1", "mean": -1.19, "tensor": [[-1.46, 0.01, 0], [-0.01, -1.46, 0], [0, 0, -0.65]]}, {"site": "Cl2", "mean": -1.16, "tensor": [[-1.38, 0, 0], [0, -1.38, 0], [0, 0, -0.72]]}, {"site": "Cl3", "mean": -1.22, "tensor": [[-1.26, 0, 0], [0.02, -0.91, 0], [0, 0, -1.48]]}], "infrared_active_frequencies_cm-1": [82, 98, 122, 126, 132, 158, 164, 184, 198, 214, 225, 231, 244, 267, 305, 325, 375, 460, 557, 631, 910, 1023, 1059], "permittivity_that_each_adds": [0.44, 0.51, 1.01, 0.32, 0.63, 0.2, 0.0, 0.47, 0.26, 0.51, 0.22, 0.58, 0.84, 0.01, 0.1, 0.01, 0.01, 0.3, 0.03, 0.07, 0.09, 0.1, 0.07], "other_optical_frequencies_cm-1": [37, 76, 86, 89, 109, 113, 132, 137, 138, 141, 156, 156, 157, 160, 176, 177, 178, 179, 179, 206, 213, 216, 237, 239, 241, 245, 251, 262, 303, 352, 357, 374, 411, 423, 429, 452, 458, 503, 546, 733, 897, 962, 1002, 1028, 1047, 1068], "highest_polar_longitudinal_frequency_cm-1": 1082}, "structure": {"cell": {"a": 10.701, "c": 9.355}, "sites": [["Ca", "16i", 0.0805, 0.2522, 0.2349], ["Si", "8h", 0.312, 0.3969, 0], ["O", "8h", 0.3274, 0.5502, 0], ["O", "16i", 0.1369, 0.7501, 0.3491], ["Cl", "4d", 0, 0.5, 0.25], ["Cl", "4e", 0, 0, 0.2126], ["Cl", "8h", 0.0803, 0.7423, 0]], "relaxed_in": "r²SCAN", "starting_structure": "a measured one from the Crystallography Open Database"}, "ground_state": {"method": "r²SCAN", "program": "dft", "energy_above_hull_meV_per_atom": 0, "magnetic_order": "none"}, "notes_on_the_results": {"notes": ["Of the 6.78 that the ions add to the mean permittivity, 1.01 comes from the vibration at 122 cm⁻¹ (kinetic energy 63% Cl and 37% Ca), 0.84 from that at 244 cm⁻¹ (73% Ca and 16% O) and 0.63 from that at 132 cm⁻¹ (72% Cl and 18% Ca). The lowest vibration that adds 0.1 or more is at 82 cm⁻¹ (89% Cl), and adds 0.44. The polar vibrations' mean frequency, weighted by what each adds and taken over inverse squares, is 147 cm⁻¹.", "The lowest optical vibration's kinetic energy is 97% Cl, and the highest one's 88% O and 11% Si.", "The structure's symmetry forbids piezoelectricity.", "The remaining notes are on the crystal's structure and ground state.", "The crystal's relaxation began in space group I4 with 32 atoms in the primitive cell, and ended within 0.03 Å of the higher symmetry of space group I4/m."]}, "run_times": {"this_property": ["r²SCAN DFPT Γ-point phonons, permittivity and Born charges with their ground state (32 atoms, 3×3×3 k-mesh, further k-points of its own for the field's response): 45 s on 16 vCPUs (AMD EPYC)."]}}